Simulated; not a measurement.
{"formula": "CoPt", "space_group": "P4/mmm", "property": "surface energy and work function", "of": {"face": "(0 0 1)", "terminations": ["Co, with Pt at 1.87 Å beneath it as cut", "Pt, with Co at 1.87 Å beneath it as cut"]}, "method": {"name": "r²SCAN on a slab", "program": "dft", "known_error": "In our r²SCAN tests on four faces of Fe and Ni, work functions were 0.25 to 1.0 eV too low, and Fe's mean surface energy matched measurement; other magnets' are untested."}, "notes": ["The slab was started in the crystal's magnetic order, and no other was tried at the face.", "The surface stress is rough: in our test on one face of a metal, it went from 0.8 to 1.9 N/m with the mesh and the thickness.", "The moments are sizes, for each element's outermost atoms, however deep those lie. Each is within a sphere whose radius is about 0.4 of its atom's shortest bond, so a change in that bond at the face changes the value by that alone.", "The cut breaks 55.9 Co–Pt (2.66 Å) bonds per nm², for the two new faces together.", "The slab's two sides differ, so its energy and stress are their means, and any pair of numbers is in the order of the terminations.", "The slab is bare and stoichiometric. A learned potential (PET-OMat) chose its cut and starting positions, from which r²SCAN relaxed it, with its middle held. A reconstruction may have been missed, and no other thickness was tried.", "The values leave out spin–orbit coupling.", "The remaining notes are on the crystal's structure and ground state.", "r²SCAN puts the magnetic metals Cr, Fe and Co too low in energy beside many of their compounds, so one that has been made can seem unstable, most of all where that element is among its competing phases.", "r²SCAN can give a metal moments that are too large, or that the real one lacks, and can choose the wrong order."], "values": {"mean_surface_energy_J_per_m2": 2.19, "work_function_eV": [4.4, 5.16], "mean_tensile_surface_stress_averaged_over_directions_N_per_m": 0.9, "outer_atoms_move_out_from_slab_middle_A": [{"Co": -0.05}, {"Pt": -0.05}], "moment_within_spheres_of_topmost_atoms_μB": [{"Co": 2.16, "Pt": 0.37}, {"Co": 2.25, "Pt": 0.34}], "their_moment_within_spheres_in_the_crystal_μB": [{"Co": 2.2, "Pt": 0.39}, {"Co": 2.2, "Pt": 0.39}]}, "structure": {"cell": {"a": 2.675, "c": 3.732}, "sites": [["Co", "1a", 0, 0, 0], ["Pt", "1d", 0.5, 0.5, 0.5]], "relaxed_in": "r²SCAN", "starting_structure": "a measured one from the Crystallography Open Database", "slab": {"atoms": 8, "thickness_A": 14.9, "surface_cell": {"a": 2.68, "b": 2.68, "gamma": 90.0}}}, "ground_state": {"method": "r²SCAN", "program": "dft", "energy_above_hull_meV_per_atom": 3, "magnetic_order": "ferromagnetic"}, "run_times": {"this_property": ["The learned potential PET-OMat, first guess at the structure, which DFT may not use (2 atoms): 11 s on 4 vCPUs (AMD EPYC).", "The learned potential PET-OMat, screening and relaxations of candidate slabs, 3 runs (at most 96 atoms): from 20 s (1 face) to 77 s (12 faces) on 16 vCPUs (AMD EPYC), summing to 2.0 min.", "r²SCAN relaxation in a fixed cell, 4 runs (spin-polarised, cell with vacuum): from 40 s (8 atoms, 196 k-points, 3 steps) to 6.8 min (24 atoms, 70 k-points, 4 steps) on 16 vCPUs, summing to 18 min.", "r²SCAN single point, 3 runs (spin-polarised, cell with vacuum): from 1.7 min (14 atoms, 252 k-points) to 4.2 min (12 atoms, 315 k-points) on 16 vCPUs, summing to 9.0 min.", "r²SCAN single point, 5 runs (spin-polarised): from 34 s (2 atoms, 7,938 k-points) to 3.0 min (8 atoms, 441 k-points, cell with vacuum) on 4 vCPUs, summing to 9.1 min.", "Together these used 8.4 vCPU-hours.", "These runs were for 4 cuts of its faces together."]}}